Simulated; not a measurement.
{"formula": "K2CdZr(C2O4)4·8H2O", "space_group": "I-4", "property": "spin–orbit splittings at the band edges", "method": {"name": "r²SCAN with spin–orbit coupling", "program": "dft", "known_error": "In our tests on 11 semiconductors with no atom heavier than tellurium, r²SCAN's split-off energies were typically 5% under the measured ones (in Carrier and Wei, arXiv:cond-mat/0403409), while its gaps are usually too narrow, and its spin splittings have had only one test against measurement (Sakano et al., arXiv:1205.3005)."}, "notes": ["The bands, and so the gap, were made self-consistent with spin–orbit coupling, with no atom moved.", "Coordinates of k are in the reciprocal axes of the conventional cell.", "The remaining notes are on the crystal's structure and ground state.", "The gap in r²SCAN+rVV10 is typically 20 to 30% too narrow, by our tests."], "values": {"r²SCAN_gap_without_the_coupling_eV": 3.44, "r²SCAN_gap_with_the_coupling_eV": 3.44, "valence_top_at": "zone-boundary point k = (0.5, 0.5, 0)", "conduction_bottom_at": "zone-boundary point k = (0.5, 0.5, 0)", "valence_spin_splitting_meV": 0, "valence_spin_splitting_coefficient_α_eV_Å": "under 0.05", "conduction_spin_splitting_meV": 0, "conduction_spin_splitting_coefficient_α_eV_Å": "under 0.05"}, "structure": {"cell": {"a": 11.188, "c": 8.689}, "sites": [["K", "2a", 0, 0, 0], ["K", "2c", 0, 0.5, 0.25], ["Cd", "2b", 0, 0, 0.5], ["Zr", "2d", 0, 0.5, 0.75], ["H", "8g", 0.0894, 0.2428, 0.261], ["H", "8g", 0.0921, 0.7401, 0.9906], ["H", "8g", 0.1698, 0.7487, 0.1388], ["H", "8g", 0.1679, 0.2511, 0.1126], ["C", "8g", -0.0002, 0.2759, 0.5464], ["C", "8g", 0.0077, 0.771, 0.7117], ["O", "8g", 0, 0.2039, 0.4379], ["O", "8g", 0.0057, 0.3886, 0.5366], ["O", "8g", 0.005, 0.6883, 0.8142], ["O", "8g", 0.0164, 0.8787, 0.7349], ["O", "8g", 0.1456, 0.2939, 0.2067], ["O", "8g", 0.1491, 0.7911, 0.0436]], "relaxed_in": "r²SCAN+rVV10", "starting_structure": "a calculated one from the Materials Project"}, "ground_state": {"method": "r²SCAN+rVV10", "program": "dft", "energy_above_hull_meV_per_atom": 36, "magnetic_order": "none"}, "notes_on_the_results": {"notes": ["Without the coupling, neither edge is a threefold level that lies clear of the other bands, so no split-off energy is given.", "Spins at the valence edge: the band's two branches lie within 1 meV of each other. Near the zone-boundary point k = (0.5, 0.5, 0) they have no splitting that is linear in k, or one with a coefficient under 0.05 eV Å. The fit gives about 0.008, which is too small to be resolved here.", "Spins at the conduction edge: the band's two branches lie within 1 meV of each other. Near the zone-boundary point k = (0.5, 0.5, 0) they have no splitting that is linear in k, or one with a coefficient under 0.05 eV Å."]}, "run_times": {"this_property": ["r²SCAN single point (52 atoms, 3×3×3 k-mesh): 25 s on 4 vCPUs (AMD EPYC).", "r²SCAN single point (52 atoms, 96 k-points): 20 s on 16 vCPUs (AMD EPYC).", "r²SCAN single point with band energies, 2 runs (52 atoms, 3×3×3 k-mesh): 10 s (bands at 5 k-points) and 20 s (bands at 27 k-points) on 16 vCPUs (AMD EPYC).", "r²SCAN+SOC single point with band energies (52 atoms, 3×3×3 k-mesh, with a search for the band edges over many further k-points): 87 s on 16 vCPUs (AMD EPYC).", "Together these used 38 vCPU-minutes."]}}